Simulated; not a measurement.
{"formula": "CsRbV2Cl8", "space_group": "R-3", "property": "orbital make-up of the electronic states", "method": {"name": "r²SCAN+U+rVV10 (U = 1 eV on V), with Löwdin's projections of the states", "program": "our DFT code", "known_error": "In our tests on eleven compounds of Cr to Ni, VASP's U, which acts on other orbitals than our DFT code's, gave the d states 1 to 9 points more of the valence edge, in one made the lowest empty state another band's, and moved the d states' centre up by up to 0.4 eV and the anion's p down by up to 0.6 in the five where those were compared, while another choice of orbitals often changes a share by 10 to 60% of itself."}, "notes": ["Our DFT code projects the states on free atoms' orbitals, made orthogonal by Löwdin's method, and our own script averages over energy, so counts and shares are approximate.", "A shell's centre is the mean energy of the middle 80% of its filled states, over all its element's atoms, and its marks are the means around their 10% and 90% points. Its count includes its share of the bonds, so a formally empty shell has one too.", "Energies are from the valence-band top, and states are counted down to −17 eV. A shell may have gaps between its marks, so its centre is a mean and needn't be a level. Weight in a distant band can pull a mark far out, and the centre too.", "The U lowers the filled states of the shell that it acts on and raises the empty ones, so these figures depend on its size.", "The shares of the highest filled and the lowest empty state are means over any states that are degenerate with them. Those within 0.3 eV can differ, since a flatter band nearby can outweigh that state.", "The rest of the states lies in shells that aren't named, such as most elements' outer s, or in no orbital, as between the atoms. Most metals' empty p shells aren't projected on, so their neighbours' counts and shares take in part of that weight.", "The empty d shell of Cs isn't projected on, so the other atoms' shares take in part of that weight.", "These states are calculated without spin–orbit coupling, which would split Cs 5p and Rb 4p.", "The remaining notes are on the crystal's structure and ground state.", "In our tests on five chlorides and bromides, the gap in r²SCAN with a U was up to 1.5 eV too narrow.", "r²SCAN+U+rVV10 can choose the wrong magnetic order, or give one to a crystal that really has none."], "caution": "The crystal's structure or ground state is in some doubt; see the notes after the results.", "structure": {"cell": {"a": 6.861, "c": 27.826}, "sites": [["Cs", "3a", 0, 0, 0], ["Rb", "3b", 0, 0, 0.5], ["V", "6c", 0, 0, 0.2575], ["Cl", "6c", 0, 0, 0.3379], ["Cl", "18f", -0.0031, 0.4036, 0.4363]], "relaxed_in": "r²SCAN+U+rVV10 (U = 1 eV on V)", "starting_structure": "a calculated one from the Alexandria database"}, "values": {"filled_shells": {"Cs 5p": {"electrons_per_atom": 6.0, "centre_eV": -7.15, "lower_mark_eV": -7.2, "upper_mark_eV": -7.0}, "Rb 4p": {"electrons_per_atom": 6.0, "centre_eV": -9.8, "lower_mark_eV": -9.8, "upper_mark_eV": -9.8}, "V 3d": {"electrons_per_atom": 3.4, "centre_eV": -2.12, "lower_mark_eV": -4.7, "upper_mark_eV": -0.1}, "Cl 3p": {"electrons_per_atom": 5.5, "centre_eV": -2.76, "lower_mark_eV": -3.8, "upper_mark_eV": -1.8}}, "shares_within_0.3_eV_of_the_valence_band_top_percent": {"V 3d": 62, "Cl 3p": 36, "the rest": 2}, "shares_within_0.3_eV_of_the_conduction_band_bottom_percent": {"V 3d": 73, "Cl 3p": 21, "the rest": 6}, "shares_of_the_highest_filled_state_percent": {"V 3d": 59, "Cl 3p": 40, "the rest": 1}, "shares_of_the_lowest_empty_state_percent": {"V 3d": 72, "Cl 3p": 20, "the rest": 8}, "other_spins_edge_below_the_valence_band_top_eV": 1.75, "other_spins_edge_above_the_conduction_band_bottom_eV": 0.89, "top_and_bottom_have_opposite_spins": false}, "ground_state": {"method": "r²SCAN+U+rVV10", "program": "our DFT code", "energy_above_hull_meV_per_atom": 96, "magnetic_order": "ferromagnetic", "kind_of_order_is_decided_in_this_method": false}, "notes_on_the_results": {"notes": ["The highest energy at which Cs 5p holds most of the states is −7.13 eV, and the next band begins 2.85 eV above that. The highest energy at which Rb 4p holds most of the states is −9.78 eV, and the next band begins 2.60 eV above that.", "The remaining notes are on the crystal's structure and ground state.", "The magnetic order is undecided, since the lowest states are too close to rank with confidence.", "The gap depends on the order: in r²SCAN+U+rVV10 and on the same k-points, another state, with opposed spins and no net moment, has a gap that is 0.12 eV wider.", "The electrons with a U may settle in several states, and this is the lowest that a search found in this cell."]}, "run_times": {"this_property": ["Our DFT code, r²SCAN+U+rVV10 single point with density of states (12 atoms, 5×5×5 k-mesh, 10×10×10 k-mesh for the density of states, spin-polarised): 82 s on 16 vCPUs (Intel Xeon)."]}}